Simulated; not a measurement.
{"property": "cleavage", "host": "WSi2", "host_structure": "C11b", "plane": "(1 0 3)", "series": ["The cleavage of C11b WSi2", "The cleavage of C11b crystals on (1 0 3)"], "definition": "The work of separation is the energy to part the crystal at a cut, per unit area, and so is the sum of the two new faces' energies. The rigid one moves the two sides apart with no atom relaxed, and the traction is its slope with the opening. The cut is the one with the lowest relaxed work that was found in the plane's own cell, and the lowest work also counts any wider cell that was searched. Griffith's toughness is the stress intensity at which a sharp mode-I crack on this plane releases the lowest work, by anisotropic elasticity in plane strain. It is given as a range over the directions of the crack's front. It leaves out lattice trapping and plastic flow, so a ductile metal's real toughness is far higher. The z axis is the plane's normal, so a slab's upper face is (1 0 3).", "method": "r²SCAN in VASP 6.6.1 (a patched build), on 24 atoms that are 16.2 Å thick, in a cell of 3.21 × 6.40 Å at 75°, with about 12.5 Å of vacuum once they're apart. The learned potential PET-MAD ranked 4 cuts of the plane's own cell, and searched the lowest for other forms, in 38 relaxations from shakes and bursts of heat. It searched 2 doubled cells likewise, for reconstructions and stepped cuts, in 214 more. r²SCAN then relaxed the starts that are listed, and every value and structure here is DFT's. No atom was added or removed, and a reconstruction of a longer period would be missed. Proposed forms in which a layer peels off were left out, since in a metastable crystal they begin another phase. So were clean faces on which the search's heat or hard shakes had put an atom on another element's site, or sunk one metal below another, which takes diffusion. The slab's middle, with 6 of its atoms, was held as in the crystal. The rest was relaxed on 45 k-points, and the energy is on 108 k-points, with Methfessel–Paxton smearing of 0.2 eV and, where its faces differ, a dipole correction. A relaxation had that only if the slab has a gap and its two vacuum levels differ by over 1 eV. The closed cell has the same points in the plane, and its cut was opened by lengthening its third vector, with fewer points along that as it opens, which can move the curve's tail by up to 3% of the work. All values are from plane waves to 600 eV and the PAW datasets W_sv_GW and Si. Stresses were corrected for the basis's Pulay stress. Moments, parallel on each face, were tried on any d elements among the atoms that lose bonds. A magnetic state is given if it's over 4 meV lower, so where moments are just setting in, a traction can be too high by a few per cent of the peak. PBEsol, RPBE and r²SCAN+rVV10 repeated the key energies, and the traction at r²SCAN's peak, as single points on its structures, strained to their own lattices, but for r²SCAN+rVV10, which is on r²SCAN's. The other functionals had the starting moments of r²SCAN's magnetic states, and tried no others. Bader's charges are from critic2. Neighbours are listed out to 3.14 Å, or to 1.22 times the nearest one's distance if that is more, and gaps are those on the k-mesh. There is no spin–orbit coupling, zero-point motion or temperature.", "known_errors": "The main method missed its check against published measurements, most of them taken from abstracts or at second hand: Griffith's toughness was off by 64% (1.3 MPa√m) at the median of 12 measured planes of metallic crystals, and too low in 9, as plastic flow adds to the real one, and the order was right in 60% of the pairs whose measurements differ by over 30%. The plane of lowest toughness was one that is seen to cleave most readily in 36 of 47 crystals. In a sample of planes, a finer k-mesh or a thicker slab moved the work by under 1%, but by 3% where a face reconstructs deeply. Single points in a second code, our DFT code, on the same structures gave most works within 2%, and all within about 4%. With dispersion a slab still attracts its images: twice the vacuum raised such functionals' works by up to 0.013 J/m², which is 3% of a layered crystal's. A harder search of the wider cells was then added wherever a wider form competes, except in metallic elements, but such a plane may have a still lower one. The traction is that of the cut of the lowest rigid work, and on the learned potential another cut's peak is over 10% lower in 4% of planes.", "rigid_work_of_separation_J_per_m2": {"r2SCAN": 5.49, "PBEsol": 5.66, "RPBE": 4.76, "r2SCAN+rVV10": 6.07}, "relaxed_work_of_separation_J_per_m2": {"r2SCAN": 5.16, "PBEsol": 5.35, "RPBE": 4.44, "r2SCAN+rVV10": 5.73}, "agreement_on_the_lowest_work": "The methods span 1.29 J/m², or 25% of their mean size.", "peak_traction_GPa": {"r2SCAN": 47.4, "PBEsol": 46.4, "RPBE": 41.7, "r2SCAN+rVV10": 48.5}, "agreement_on_the_traction": "The methods span 6.8 GPa, or 15% of their mean size.", "opening_at_the_peak_r2SCAN_ang": 0.52, "Griffith_toughness_r2SCAN_MPa_sqrt_m": [1.63, 1.63], "stiffness_along_the_normal_r2SCAN_GPa": 544, "cut": {"bonds_broken_in_the_cell": "1 Si–Si of 2.58 Å, 6 W–Si of 2.61 Å, 2 Si–Si of 2.63 Å", "outermost_atoms": "1 W + 2 Si on both faces", "gap_between_its_atomic_planes_ang": 2.0, "bonds_broken_per_nm2": 45.2, "rigid_work_per_broken_bond_r2SCAN_eV": 0.76}, "perfect_crystal_r2SCAN": {"space_group": "I4/mmm (139)", "conventional_cell_to_which_the_indices_refer": {"a_ang": 3.211, "c_ang": 7.8}, "atoms": [{"element": "Si", "neighbours_ang": "1 Si at 2.576, 5 W at 2.611, 4 Si at 2.628", "bader_charge_e": -0.03}, {"element": "W", "neighbours_ang": "10 Si at 2.611", "bader_charge_e": 0.06}]}, "rigid_opening_r2SCAN": {"columns": ["opening_ang", "energy_J_per_m2", "traction_GPa"], "rows": ["0 | 0.0 | -0.02", "0.15 | 0.207 | 25.6", "0.3 | 0.713 | 40.3", "0.45 | 1.374 | 46.7", "0.52 | 1.704 | 47.4", "0.6 | 2.081 | 46.6", "0.8 | 2.958 | 40.4", "1.05 | 3.842 | 30.1", "1.4 | 4.63 | 15.3", "1.9 | 5.098 | 5.49", "2.6 | 5.331 | 1.96", "3.6 | 5.445 | 0.59", "apart | 5.491 | –"]}, "starts_on_the_coarser_mesh_r2SCAN": [{"start": "the rigid cut", "work_J_per_m2": 5.16, "ended": "as the one given"}, {"start": "a shake of the best", "work_J_per_m2": 5.16}], "relaxed_slab_r2SCAN": {"work_function_eV": 4.56, "outermost_atoms_of_either_face": [{"element": "Si", "depth_ang": 0.0, "moved_outwards_ang": 0.06, "moved_sideways_ang": 0.03, "neighbours_ang": "2 W at 2.592, 1 Si at 2.603, 2 W at 2.645, 2 Si at 2.735", "bader_charge_e": -0.15}, {"element": "Si", "depth_ang": 0.09, "moved_outwards_ang": -0.05, "moved_sideways_ang": 0.1, "neighbours_ang": "2 W at 2.531, 2 Si at 2.565, 1 W at 2.599, 2 Si at 2.735, 1 Si at 3.094", "bader_charge_e": -0.05}, {"element": "W", "depth_ang": 0.16, "moved_outwards_ang": -0.11, "moved_sideways_ang": 0.0, "neighbours_ang": "1 Si at 2.497, 4 Si at 2.527, 2 Si at 2.592", "bader_charge_e": 0.02}, {"element": "W", "depth_ang": 2.04, "moved_outwards_ang": 0.03, "moved_sideways_ang": 0.03, "neighbours_ang": "1 Si at 2.599, 4 Si at 2.615, 3 Si at 2.633, 2 Si at 2.645, 1 W at 3.146", "bader_charge_e": 0.13}, {"element": "Si", "depth_ang": 2.06, "moved_outwards_ang": 0.0, "moved_sideways_ang": 0.0, "neighbours_ang": "2 W at 2.522, 3 Si at 2.604, 1 W at 2.621, 2 Si at 2.630, 2 W at 2.633, 1 Si at 3.094", "bader_charge_e": 0.03}], "structure": {"cell_ang": [[3.211, 0.0, 0.0], [1.605, 6.197, 0.0], [0.0, 0.0, 26.7]], "atoms_ang": ["Si 0.000 -5.658 6.304", "W 0.000 2.495 6.372", "Si 0.000 -1.673 6.210", "Si 0.000 -3.267 8.267", "W 0.000 5.017 8.253", "Si 0.000 0.879 8.276", "Si 0.000 -0.758 10.280", "W 0.000 7.497 10.320", "Si 0.000 3.365 10.305", "Si 0.000 1.725 12.312", "W 0.000 9.980 12.321", "Si 0.000 5.841 12.331", "Si 0.000 4.220 14.332", "W 0.000 12.475 14.342", "Si 0.000 8.336 14.351", "Si 0.000 6.696 16.358", "W 0.000 14.959 16.344", "Si 0.000 10.819 16.384", "Si 0.000 9.182 18.387", "W 0.000 17.439 18.410", "Si 0.000 13.328 18.396", "Si 0.000 11.734 20.453", "W 0.000 19.960 20.291", "Si 0.000 15.719 20.359"]}}, "run_times": ["r²SCAN relaxation of the crystal, in VASP (3 atoms): 480 s on 16 vCPUs (AMD EPYC).", "a search of cuts and their faces on the learned potential PET-MAD (24 atoms): 120 s on 16 vCPUs (AMD EPYC).", "r²SCAN relaxation of a slab, in VASP (24 atoms): 675 s on 32 vCPUs (AMD EPYC).", "r²SCAN trial of moments, in VASP (24 atoms): 790 s on 32 vCPUs (AMD EPYC).", "r²SCAN relaxation of a slab, from a shake, in VASP (24 atoms): 906 s on 32 vCPUs (Intel Xeon).", "r²SCAN single point of the closed cell, in VASP (24 atoms): 345 s on 32 vCPUs (AMD EPYC).", "r²SCAN single point of a slab, in VASP, 2 runs (24 atoms): 540 to 5,302 s each on 32 vCPUs (AMD EPYC, Intel Xeon).", "r²SCAN single point of a partly opened cut, in VASP, 11 runs (24 atoms): 320 to 810 s each on 32 vCPUs (AMD EPYC, Intel Xeon).", "PBEsol relaxation of the crystal, in VASP (3 atoms): 55 s on 16 vCPUs (AMD EPYC).", "PBEsol single point of the closed cell, in VASP (24 atoms): 202 s on 32 vCPUs (Intel Xeon).", "PBEsol single point of a slab, in VASP, 2 runs (24 atoms): 232 to 279 s each on 32 vCPUs (AMD EPYC).", "PBEsol single point of a partly opened cut, in VASP (24 atoms): 169 s on 32 vCPUs (AMD EPYC).", "RPBE relaxation of the crystal, in VASP (3 atoms): 82 s on 16 vCPUs (AMD EPYC).", "RPBE single point of the closed cell, in VASP (24 atoms): 290 s on 32 vCPUs (AMD EPYC).", "RPBE single point of a slab, in VASP, 2 runs (24 atoms): 232 to 282 s each on 32 vCPUs (AMD EPYC).", "RPBE single point of a partly opened cut, in VASP (24 atoms): 305 s on 32 vCPUs (AMD EPYC).", "r²SCAN+rVV10 single point of the closed cell, in VASP (24 atoms): 309 s on 32 vCPUs (Intel Xeon).", "r²SCAN+rVV10 single point of a slab, in VASP, 2 runs (24 atoms): 538 to 540 s each on 32 vCPUs (AMD EPYC).", "r²SCAN+rVV10 single point of a partly opened cut, in VASP (24 atoms): 484 s on 32 vCPUs (Intel Xeon).", "a search of faces in a wider cell on the learned potential PET-MAD, 2 runs (48 atoms): 284 to 402 s each on 16 vCPUs (Intel Xeon).", "r²SCAN phonons and stiffness of the unstrained crystal, in VASP (24 atoms): 1,461 s on 32 vCPUs (AMD EPYC)."]}